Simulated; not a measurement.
{"formula": "Li2CdGeS4", "space_group": "Pmn2_1", "property": "an insulator's gap by GW with its levels iterated, and r²SCAN's screening held", "method": {"name": "evGW₀, starting from the crystal as relaxed in r²SCAN", "program": "VASP 6.6.1; our DFT code", "as_run": ["evGW₀, by VASP on top of our DFT code's G₀W₀, on the structure that r²SCAN relaxed in our DFT code, without spin–orbit coupling or phonons. The levels in G are iterated, while the orbitals and the screening stay r²SCAN's."], "by_quantity": ["band gap, least direct gap: evGW₀"], "in_general": "The quasiparticle levels are put back into the Green's function until they reproduce themselves, while the orbitals and the screening stay r²SCAN's. That suits s and p semiconductors, and fails where r²SCAN's bands are poor. Spin–orbit coupling and phonons are left out. On nine simple solids it missed measured gaps, with phonons' effect removed, by 0.1 eV on average and 0.4 at worst. Our DFT code calculates the first step and VASP the further cycles. Our own scripts extrapolate the first step in plane waves and k-points, add the cycles' change, and interpolate onto denser bands."}, "notes": ["evGW₀, by VASP on top of our DFT code's G₀W₀, on the structure that r²SCAN relaxed in our DFT code, without spin–orbit coupling or phonons. The levels in G are iterated, while the orbitals and the screening stay r²SCAN's."], "structure": {"cell": {"a": 7.775, "b": 6.856, "c": 6.403}, "sites": [["Li", "4b", 0.2462, 0.1703, 0], ["Cd", "2a", 0, 0.3513, 0.4987], ["Ge", "2a", 0, 0.6738, 1.001], ["S", "2a", 0, 0.365, 0.8981], ["S", "2a", 0, 0.6926, 0.3473], ["S", "4b", 0.2289, 0.8319, 0.8797]], "relaxed_in": "r²SCAN", "starting_structure": "a measured one from the Crystallography Open Database"}, "values": {"band_gap_by_evGW₀_in_eV": 4.3, "least_direct_gap_by_evGW₀_in_eV": 4.3}, "notes_on_the_results": {"notes": ["Band gap by evGW₀: 4.30 eV, direct, at Γ.", "Between the two edge states r²SCAN gives a gap of 2.83 eV, one step of GW from it gives 4.09 and evGW₀ gives 4.30.", "One step keeps only the share Z of the correction, 0.77 at the top and 0.81 at the bottom, and iterating the levels restores part of the rest.", "Convergence: the first step is our DFT code's, extrapolated in its k-mesh and basis, with a remainder that is fitted to higher cutoffs in small cells. What the cycles add to it is VASP's, on 4 k-points with the screening cut off at 100 eV. The numerical error is about ±0.08 eV, its largest part from the first step's extrapolations."], "on_the_method": {"caveats": ["The numerical error is about ±0.08 eV, its largest part from the first step's extrapolations."], "uncertainty_of_the_calculation": {"band gap": "0.08 eV"}}}, "run_times": {"this_calculation": ["Our DFT code, G₀W₀@r²SCAN quasiparticle energies with their ground state, 4 runs (16 atoms): from 11 s (2 k-points, 839 bands, 100 eV screening cutoff) to 61 s (2 k-points, 1,707 bands, 165 eV screening cutoff) on 4 vCPUs (AMD EPYC), summing to 2.6 min.", "Our DFT code, G₀W₀@r²SCAN quasiparticle energies with their ground state, 2 runs (16 atoms): 31 s (16 k-points, 839 bands, 100 eV screening cutoff) and 47 s (2 k-points, 3,313 bands, 260 eV screening cutoff) on 16 vCPUs (AMD EPYC).", "Our DFT code, r²SCAN single point with band energies (16 atoms, 36 k-points, bands at 2 k-points): 18 s on 4 vCPUs (Intel Xeon)."]}}